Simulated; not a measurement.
{"formula": "Sr2CoNbO6", "space_group": "Fm-3m", "property": "effective masses", "method": {"name": "r²SCAN+U without spin–orbit coupling or phonons, as the bare bands' conductivity masses, averaged over each edge's carriers at 300 K", "program": "The DFT code and BoltzTraP2 26.3.1"}, "notes": ["The distance to the next band is the least at one k-point, among the states within 0.1 eV of the edge.", "The remaining notes are on the crystal's structure and ground state.", "In a compound of low-spin Fe, Co or Ni without moments, the gap in r²SCAN+U can be too wide as well as too narrow."], "caution": "Some of these results are doubtful; see the notes after them.", "values": {"electron_mass_mₑ": 0.61, "electron_density_of_states_mass_mₑ": 4.8, "effective_density_of_conduction_states_at_300_K_per_cm3": 2.7e+20, "conduction_bottom_at": "Γ", "distance_to_the_next_conduction_band_eV": 0.0, "hole_mass_mₑ": 3.9, "hole_density_of_states_mass_mₑ": 17, "effective_density_of_valence_states_at_300_K_per_cm3": 1.7e+21, "valence_top_at": "X", "distance_to_the_next_valence_band_eV": 0.0}, "structure": {"cell": {"a": 7.771}, "sites": [["Sr", "8c", 0.25, 0.25, 0.25], ["Co", "4a", 0, 0, 0], ["Nb", "4b", 0.5, 0.5, 0.5], ["O", "24e", 0.2462, 0, 0]], "relaxed_in": "r²SCAN+U (U = 2.3 eV on Co)", "starting_structure": "a calculated one from the Materials Project"}, "ground_state": {"method": "r²SCAN+U", "program": "dft", "energy_above_hull_meV_per_atom": 0, "magnetic_order": "none"}, "notes_on_the_results": {"notes": ["The conduction band comes within 0.02 eV of its bottom at X too.", "Two bands meet at the conduction bottom, to within 5 meV.", "The valence band comes within 0.02 eV of its top at X too.", "Two bands meet at the valence top, to within 5 meV.", "The remaining notes are on the crystal's structure and ground state.", "The crystal's relaxation began in space group P1 with 40 atoms in the primitive cell, and ended within 0.03 Å of the higher symmetry of space group Fm-3m."], "on_the_method": {"known_error": "We have no test on bands as narrow as its holes', whose masses depend strongly on the functional and the U, and whose real carriers often hop as small polarons."}}, "run_times": {"this_property": ["r²SCAN+U single point with band energies, 6 runs (10 atoms, 7×7×7 k-mesh): from 7 s (bands at 312 k-points) to 29 s (bands at 320 k-points) on 16 vCPUs, summing to 1.8 min.", "BoltzTraP2, band interpolation and Boltzmann transport (10 atoms, 5 bands, 795 irreducible k-points): 16 s on 4 vCPUs (AMD EPYC).", "Together these used 30 vCPU-minutes."]}}